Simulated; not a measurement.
{"formula": "YFe6Sn6", "space_group": "Immm", "property": "magnetic moments under pressure", "method": {"name": "r²SCAN, from cells of slightly less and more volume with the shape and atoms relaxed, at 0 K", "program": "dft", "known_error": "In our tests of r²SCAN on three strongly magnetic metals, the net moment's fall with pressure was within 12% of the measured one in two of them, but three times too small in YFe₂, and in 29 crystals whose d ln m/d ln V was 1 or more, another meta-GGA found no magnetic order in half, and typically differed by a factor of two in the rest."}, "notes": ["The values leave out spin–orbit coupling.", "The remaining notes are on the crystal's structure and ground state.", "r²SCAN puts the magnetic metals Cr, Fe and Co too low in energy beside many of their compounds, so one that has been made can seem unstable, most of all where that element is among its competing phases. r²SCAN puts grey tin, the reference for Sn, about 0.1 eV per atom too far below white tin, the metal (against the real difference in Mehl et al., arXiv:2010.07168). So a metal's formation energy can be about 0.1 eV too high for each Sn atom, as our fit to measured intermetallics also finds, with a wide scatter. That changes its energy above the hull only where elemental Sn is a competing phase.", "r²SCAN can give a metal moments that are too large, or that the real one lacks, and can choose the wrong order."], "caution": "The crystal's structure or ground state is in some doubt; see the notes after the results.", "structure": {"cell": {"a": 5.421, "b": 8.966, "c": 28.097}, "sites": [["Y", "2a", 0, 0, 0], ["Y", "4j", 0.5, 0, 0.1696], ["Fe", "4h", 0, 0.2539, 0.5], ["Fe", "8k", 0.25, 0.25, 0.25], ["Fe", "8l", 0, 0.2472, 0.1668], ["Fe", "16o", 0.2495, 0.2469, 0.0833], ["Sn", "4g", 0, 0.3361, 0], ["Sn", "4i", 0, 0, 0.1121], ["Sn", "4i", 0, 0, 0.2242], ["Sn", "4i", 0, 0, 0.4448], ["Sn", "4j", 0.5, 0, 0.0563], ["Sn", "4j", 0.5, 0, 0.2807], ["Sn", "4j", 0.5, 0, 0.3904], ["Sn", "8l", 0, 0.1634, 0.3338]], "relaxed_in": "r²SCAN", "starting_structure": "a calculated one from the Materials Project"}, "values": {"log_moment_slope_with_log_volume": 0.72, "hydrostatic_bulk_modulus_GPa": 104}, "ground_state": {"method": "r²SCAN", "program": "dft", "energy_above_hull_meV_per_atom": 70, "magnetic_order": "antiferromagnetic", "kind_of_order_is_decided_in_this_method": false}, "notes_on_the_results": {"notes": ["With 2% less and more volume (steps of 0.02 in ln V), and the shape and atoms relaxed, in the same magnetic order, the pressure changes by +2.18 and −1.98 GPa, which is a bulk modulus of 104 GPa. Each 1% of volume changes a by 0.35%, b by 0.30% and c by 0.35%.", "The integral of the spin density's size, which is 1.40 μB per atom, changes by −1.46% when squeezed and by +1.43% when stretched, so d ln m/d ln V is 0.72.", "The remaining notes are on the crystal's structure and ground state.", "The magnetic order is undecided, since the lowest states are too close to rank with confidence."]}, "run_times": {"this_property": ["r²SCAN relaxation in a fixed cell, 6 runs (78 atoms, 80 k-points, spin-polarised): from 8.9 min (4 steps) to 19 min (3 steps) on 16 vCPUs (Intel Xeon), summing to 79 min."]}}